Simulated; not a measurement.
{"formula": "C8H2O4Cl4", "space_group": "P2_1/c", "property": "refractive index and optical absorption", "method": {"name": "r²SCAN+rVV10 by independent particles, moved to HSE06's gap, without excitons, local fields, phonons or spin–orbit coupling", "program": "dft", "known_error": "In our tests on three crystals of molecules or rare-gas atoms the refractive index was 6 to 9% too high, partly because their relaxed cells are denser than the measured ones."}, "notes": ["Local fields, which are strong in a molecule or a molecular ion, would lower the index most along its bonds, and can halve the birefringence, though they hardly changed a carbonate's.", "The onsets rest on HSE06's gap, which is too narrow in such crystals, and leave out excitons, which lower a real edge and so take back much of that error, or reverse it. In our two tests, that gap lay 0.3 and 0.4 eV above the measured edge of absorption.", "The remaining notes are on the crystal's structure and ground state.", "In a crystal of molecules, the gap in r²SCAN+rVV10 was typically 35 to 45% narrower than by G₀W₀ in our tests."], "caution": "The crystal's structure or ground state is in some doubt; see the notes after the results.", "structure": {"cell": {"a": 5.561, "b": 7.096, "c": 12.695, "beta": 104.28}, "sites": [["C", "4e", 0.0019, 0.1411, 0.0772], ["C", "4e", 0.0034, 0.2103, 0.6614], ["C", "4e", 0.1962, 0.6274, 0.5145], ["C", "4e", 0.1975, 0.0132, 0.0916], ["H", "4e", 0.0088, 0.558, 0.1827], ["O", "4e", 0.0044, 0.7478, 0.7455], ["O", "4e", 0.015, 0.0393, 0.6254], ["Cl", "4e", 0.4429, 0.7209, 0.0308], ["Cl", "4e", 0.4442, 0.0341, 0.2026]], "relaxed_in": "r²SCAN+rVV10", "starting_structure": "a measured one from the Crystallography Open Database"}, "values": {"refractive_index_at_long_wavelengths": 1.82, "electronic_permittivity": 3.33, "refractive_index_at_589_nm": 1.87, "refractive_index_at_589_nm_by_polarisation": {"at 36° from a": 1.76, "along b": 1.84, "at 50° from c": 2.02}, "birefringence_at_long_wavelengths": 0.227, "birefringence_at_589_nm": 0.259, "abbe_number": 22, "onset_of_direct_absorption_at_1_per_μm_eV": 4.27, "onset_above_band_gap_eV": 0.13, "onset_of_direct_absorption_at_10_per_μm_eV": 4.27, "direct_absorption_at_589_nm_per_μm": 0, "efficiency_of_an_ideal_solar_cell_0.5_μm_thick_by_direct_absorption_percent": 0.0}, "ground_state": {"method": "r²SCAN+rVV10", "program": "dft", "energy_above_hull_meV_per_atom": 144, "magnetic_order": "none"}, "notes_on_the_results": {"notes": ["Every transition is moved up by 0.82 eV, which makes the least direct gap 4.27 eV, as in HSE06. The band gap in HSE06 is 4.14 eV, and without phonons nothing is absorbed between the two.", "The transition across r²SCAN+rVV10's least direct gap, at Γ, is weak: its Kane energy 2|p|²/m is 0.70 eV, as a mean over polarisations. That is summed over the 2 transitions within about 0.03 eV of the lowest. The first transition at that point whose mean Kane energy is 1 eV or more lies 0.75 eV higher. But absorption is strong just above that gap, so the transition across the least direct gap doesn't describe the edge.", "Up to 11 eV, the mean ε₂, smoothed by 0.1 eV, has 5 peaks, of which the lowest in energy and the most prominent are 2.6 at 4.4 eV, 5.8 at 5.1 eV, 2.6 at 5.7 eV and 2.1 at 7.7 eV.", "The remaining notes are on the crystal's structure and ground state.", "Its volume ends 8% smaller and its cell's a ends 7% shorter than in the measured structure from which it began. The calculation leaves out thermal and zero-point expansion."]}, "run_times": {"this_property": ["HSE06 single point with band energies (36 atoms, 18 k-points, bands at 6 k-points): 22 s on 16 vCPUs (AMD EPYC).", "r²SCAN+rVV10 single point with independent-particle optics (36 atoms, 36 k-points, 18-point k-mesh for the optics, 191 bands, k·p interpolation between the k-points): 23 s on 16 vCPUs (AMD EPYC).", "r²SCAN+rVV10 single point with independent-particle optics (36 atoms, 36 k-points, 1 k-point for the optics, 56 empty bands): 17 s on 16 vCPUs (AMD EPYC).", "Together these used 17 vCPU-minutes."]}}